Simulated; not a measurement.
{"formula": "AgAuTe2", "space_group": "P4/mmm", "property": "optical response and colour of a metal", "method": {"name": "r²SCAN", "program": "dft", "known_error": "In our tests on 21 metals, its reflectance near 633 nm missed the measured one by 4 percentage points in the median, but by 19 to 28 in copper, TiN and AuAl₂, and in an earlier test by 38 in VN."}, "notes": ["The spectrum is that of independent particles, without local fields or spin–orbit coupling. The free electrons' damping isn't calculated, but taken as 0.1 eV. The transitions between bands are smeared by 0.1 eV, and their lifetimes, which would smooth peaks and dips, are left out.", "A reflectance is a flat surface's at normal incidence, and the colour is that of its mirror reflection in daylight. They and ε are means over polarisations. The film is free-standing and has that mean ε, and the sunlight is AM1.5G. The sphere is far smaller than the wavelength, and a value for a range is a mean over photon energy. The dip is the lowest clear local minimum from 390 to 750 nm, and its place is only rough.", "r²SCAN puts the filled d bands of Ag and Au too high, so any transitions from them begin too low, in a true metal by some tenths of an eV.", "The lowest plasmon is taken as the first energy at which ε₁ rises through zero with an ε₂ under 2, or under 5 if that zero is sharp. The strongest peak of energy loss can lie far higher."], "values": {"unscreened_plasma_energy_of_free_electrons_eV": 7.56, "least_unscreened_plasma_energy_over_polarisations_eV": 7.5, "polarisation_of_plasmon_and_onset": "none, as they are those of the mean ε", "lowest_plasmon_eV": 6.99, "interband_onset_eV": null, "reflectance_percent": {"450 nm": 52, "550 nm": 39, "633 nm": 55, "650 nm": 69}, "permittivity_at_633_nm": {"ε1": -3.6, "ε2": 4.0}, "dip_in_reflectance": {"wavelength_nm": 580, "reflectance_percent": 35}, "interband_ε2": {"0.5 eV": 52, "0.75 eV": 40, "1 eV": 13, "1.25 eV": 5.6, "1.5 eV": 2.9, "2 eV": 4.1, "3 eV": 13, "5 eV": 5.2}, "plasmonic_quality_−ε1/ε2_at_633_nm": 0.89, "colour_CIELAB": {"L*": 71, "a*": 6, "b*": -10, "C*": 12}, "sunlight_absorbed_by_an_opaque_piece_percent": 27, "daylight_through_a_10_nm_film_percent": 43, "width_of_hyperbolic_range_eV": 0.0, "absorption_of_a_small_sphere_in_water_um2_per_um3": {"400 to 700 nm": 25, "700 to 1350 nm": 1.8}, "mean_interband_ε2_from_800_to_2500_nm": 21}, "structure": {"cell": {"a": 4.097, "c": 5.793}, "sites": [["Ag", "1a", 0, 0, 0], ["Au", "1d", 0.5, 0.5, 0.5], ["Te", "1b", 0, 0, 0.5], ["Te", "1c", 0.5, 0.5, 0]], "relaxed_in": "r²SCAN", "starting_structure": "a calculated one from the Alexandria database"}, "ground_state": {"method": "r²SCAN", "program": "dft", "energy_above_hull_meV_per_atom": 79, "magnetic_order": "none"}, "notes_on_the_results": {"notes": ["The free electrons' plasma energy is 7.56 eV (7.6 across c and 7.5 along c). The mean ε₁ first rises through zero at 2.11 eV, but with an ε₂ of 6.8 that is too damped to count as a plasmon. The lowest zero that is sharp, or has little loss, is the plasmon at 6.99 eV.", "Up to 8 eV, the mean ε₂ of the transitions between bands has a local peak of 15 at 2.5 eV. It is already over 1 at 0.3 eV, the lowest energy that is looked at, so no onset is given. A clear window, in which it stays under 1 just above the plasmon, is looked for only where the plasmon lies under 5 eV.", "At 633 nm, depending on the polarisation, it reflects 58% across c and 48% along c, a contrast of 10 points.", "Between 0.5 and 5 eV, a small sphere of it in water absorbs with its most prominent peak at 1.94 eV, where its cross-section for each volume is 53 μm² per μm³ and ε is −4.6 + 3.3i for the polarisation that absorbs most. By 5 eV that cross-section has risen further, to 102. The sphere's plasmon needs ε₁ near −3.5 and a small ε₂.", "From 2.40 eV to 2.46 eV, ε₁ is negative for one polarisation and positive for another. But to count as hyperbolic it has to be larger in size than ε₂ in both, and no such range is 0.05 eV wide. Within that stretch it comes nearest at 2.42 eV, where ε is 1.3 + 15i across c and −1.2 + 16i along c."]}, "run_times": {"this_property": ["r²SCAN single point with independent-particle optics (4 atoms, 640 k-points, 320-point k-mesh for the optics, 65 bands, k·p interpolation between the k-points): 52 s on 4 vCPUs (Intel Xeon)."]}}